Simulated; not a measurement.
{"formula": "Mg4Ir3Cu", "space_group": "I4/mmm", "property": "electric field gradients and quadrupole couplings", "method": {"name": "r²SCAN", "program": "dft", "known_error": "These runs use's own PAW data, which differ from the ground state's."}, "notes": ["The gradients are for atoms at rest. Vzz is the tensor's principal value of largest size. A coupling is the size of eQVzz/h, for the isotope's tabulated quadrupole moment Q (Stone, IAEA, INDC(NDS)-0833, 2021). A site's number counts its element's sites in the structure's order.", "Spin–orbit coupling is left out, which can move the gradients at and beside Ir. In our tests it moved some heavy elements' by next to nothing, and Bi's in Bi₂Se₃ by over half."], "caution": "Some of these results are doubtful; see the notes after them.", "structure": {"cell": {"a": 4.393, "c": 12.249}, "sites": [["Mg", "8g", 0, 0.5, 0.1266], ["Ir", "2a", 0, 0, 0], ["Ir", "4e", 0, 0, 0.2489], ["Cu", "2b", 0, 0, 0.5]], "relaxed_in": "r²SCAN", "starting_structure": "a calculated one from the Alexandria database"}, "values": {"sites": {"Mg": {"Vzz_1e21_V_per_m2": -0.62, "asymmetry": 0.5, "isotope": "25Mg", "quadrupole_coupling_size_MHz": 3.0, "highest_NQR_line_MHz": 0.861}, "Ir1": {"Vzz_1e21_V_per_m2": -15.0, "asymmetry": 0.0, "Vzz_axis": "along c", "isotope": "191Ir", "quadrupole_coupling_size_MHz": 296, "highest_NQR_line_MHz": 148}, "Ir2": {"Vzz_1e21_V_per_m2": 4.25, "asymmetry": 0.0, "Vzz_axis": "along c", "isotope": "191Ir", "quadrupole_coupling_size_MHz": 83.9, "highest_NQR_line_MHz": 42.0}, "Cu": {"Vzz_1e21_V_per_m2": -0.67, "asymmetry": 0.0, "isotope": "63Cu", "quadrupole_coupling_size_MHz": 3.57, "highest_NQR_line_MHz": 1.79}}}, "ground_state": {"method": "r²SCAN", "program": "dft", "energy_above_hull_meV_per_atom": 56, "magnetic_order": "none"}, "notes_on_the_results": {"notes": ["At Ir2, a coarser mesh of k-points changes the gradient by 5%.", "By Löwdin's projections in the DFT code, Ir1's d orbitals hold 8.73 electrons, and dxy + dx²−y² − (dxz + dyz)/2 − dz² is +0.07, with z along the axis of Vzz; Ir2's d orbitals hold 8.63 electrons, and dxy + dx²−y² − (dxz + dyz)/2 − dz² is −0.04, with z along the axis of Vzz. These counts move charge from anions to cations, so they compare only between sites with like neighbours, and to about 0.03 electron. A positive imbalance makes Vzz more positive, but uneven p orbitals, which aren't counted, often outweigh it.", "The gradient at Ir1 and Ir2 is less sure than the known error says.", "At Mg and Cu, a coarser mesh of k-points may change the gradient by up to a quarter, or by 0.04 × 10²¹ V/m² where it is small."]}, "run_times": {"this_property": ["r²SCAN single point with electric field gradients (8 atoms, 4,000 k-points): 39 s on 4 vCPUs (Intel Xeon).", "r²SCAN single point with electric field gradients on a coarser k-mesh as a check (8 atoms, 1,600 k-points): 59 s on 4 vCPUs (Intel Xeon).", "r²SCAN single point (8 atoms, 800 k-points): 31 s on 4 vCPUs (Intel Xeon).", "Together these used 8.6 vCPU-minutes."]}}